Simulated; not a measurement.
{"formula": "CaAg11Zn", "space_group": "C2/m", "property": "Bader charges", "method": {"name": "r²SCAN, with Bader's analysis of the density", "program": "our DFT code", "known_error": "In our tests on over 100 crystals, our DFT code's and VASP's mean charges of an element differed by 0.01 e in the median, and by about 0.3 e at most, in perchlorates, where our DFT code's match a calculation with all the electrons."}, "notes": ["Sites are numbered by element in the order of the structure's list, and are given only where an element's atoms differ by 0.05 e or more.", "A Bader charge is not an oxidation state: in a salt it's usually smaller, and in an alloy it also counts how the atoms share the space.", "Our own script averages the atoms' charges, and gives any maximum of the density on a bond between two like atoms of a non-metal or metalloid to those atoms.", "Electrons between the atoms, as in an electride, count as an atom's unless the density has a maximum there."], "values": {"mean_charges_e": {"Ca": 1.47, "Ag": -0.16, "Zn": 0.25}, "charges_of_unlike_sites_e": {"Ag1": -0.21, "Ag2": -0.13, "Ag3": -0.22, "Ag4": -0.09}, "mean_basin_volumes_Å3": {"Ca": 15.1, "Ag": 19.3, "Zn": 14.2}}, "structure": {"cell": {"a": 5.402, "b": 13.406, "c": 7.116, "beta": 110.1}, "sites": [["Ca", "2a", 0, 0, 0], ["Ag", "2c", 0, 0, 0.5], ["Ag", "4e", 0.25, 0.25, 0], ["Ag", "8j", 0.0968, 0.3932, 0.2212], ["Ag", "8j", 0.1655, 0.1757, 0.3533], ["Zn", "2d", 0, 0.5, 0.5]], "relaxed_in": "r²SCAN", "starting_structure": "a calculated one from the Alexandria database"}, "ground_state": {"method": "r²SCAN", "program": "our DFT code", "energy_above_hull_meV_per_atom": 19, "magnetic_order": "none"}, "run_times": {"this_property": ["Our DFT code, r²SCAN single point with Bader charges (13 atoms, 420 k-points): 29 s on 16 vCPUs (AMD EPYC)."]}}